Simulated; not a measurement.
{"formula": "Ag2Al2TeSe3", "space_group": "C2", "property": "point defect", "of": {"defect": "Ag vacancy"}, "method": {"name": "r²SCAN+rVV10 supercell at one k-point, searched from several starting structures in PBEsol, corrected for its size, and set against HSE06's band edges", "program": "VASP 6.6.1, with our DFT code for the band edges and the permittivity, and pydefect 0.10.1 for the correction"}, "notes": ["Charges from +1 to −1 were calculated, in a supercell of 48 atoms whose images lie 11.1 Å apart. There, at one mean-value k-point, away from Γ, VASP relaxed six defect structures with PBEsol, and then, with r²SCAN+rVV10, the best at each charge that the defect held. A relaxation stops, often at its first step in the second functional, once it is predicted to gain under 4 meV more in the first or 8 meV in the second, and that gain is counted. One that runs out of steps may have up to 50 meV left. The size correction (after Kumagai and Oba) uses a static permittivity of 8.4 to 8.9 by axis.", "The remaining notes are on the crystal's structure and ground state.", "r²SCAN+rVV10 puts Cu's and Ag's filled d levels too high, so such a compound's gap is typically 0.6 to 1.1 eV too narrow, and can close."], "values": {"host_band_gap_eV": 2.19, "stable_charges": [0, -1], "transition_levels": [{"charges": "0/-1", "above_valence_band_eV": 0.09, "below_conduction_band_eV": 2.1, "kind": "shallow acceptor"}], "formation_energy_with_fermi_level_at_valence_band_top_eV": {"0": 1.08, "-1": 1.17}, "formation_energy_with_fermi_level_in_mid_gap_eV": 0.08, "growth_for_these_energies": {"favours_the_defect": "most", "chemical_potentials_from_elements_at_0_K_eV": {"Ag": -0.12}, "in_equilibrium_with": ["the phases into which the crystal would decompose, in its place", "elemental Te", "solid Ag₂Te from our own calculations"]}, "opposite_growth": {"chemical_potentials_from_elements_at_0_K_eV": {"Ag": 0.0}, "in_equilibrium_with": ["the phases into which the crystal would decompose, in its place", "elemental Ag"], "adds_to_formation_energy_eV": 0.12}}, "structure": {"cell": {"a": 12.573, "b": 6.013, "c": 6.137, "beta": 117.71}, "sites": [["Ag", "4c", 0.133, 0, 0.873], ["Al", "4c", 0.129, 0.5251, 0.3892], ["Te", "2a", 0, 0.2886, 0], ["Se", "2b", 0, 0.7369, 0.5], ["Se", "4c", 0.2495, 0.2697, 0.7107]], "relaxed_in": "r²SCAN+rVV10", "starting_structure": "a calculated one from the Open Quantum Materials Database"}, "ground_state": {"method": "r²SCAN+rVV10", "program": "our DFT code", "energy_above_hull_meV_per_atom": 29, "magnetic_order": "none"}, "notes_on_the_results": {"notes": ["Aligned by the mean electrostatic potential, HSE06's valence-band top lies 0.38 eV below r²SCAN+rVV10's, and its conduction-band bottom 0.15 eV above r²SCAN+rVV10's, whose gap is 1.66 eV with the supercell's settings. These values leave out spin–orbit coupling, which narrows the ground state's gap by 0.06 eV. Unless it is said below, a deep level stays put while those edges move, so its depth changes by that edge's shift.", "The level (0/−1) is shallow: no deeper state of its hole was found by a search that began in PBEsol, and a hydrogen-like model with a calculated band mass of 0.5 free-electron masses binds it by roughly 0.09 eV.", "At a charge of −1, its 3 nearest Se (at first 2.64 to 2.67 Å away) move about 0.15 Å inwards, and its nearest Te (at first 2.76 Å away) moves about 0.3 Å inwards.", "These energies put the crystal 29 meV per atom above its competing phases of other formulas, which is within the functional's error, so it is taken as level with them, which narrows the chemical potentials' range or fixes them.", "With the Fermi level less than 1.02 eV below the conduction-band bottom its energy is below zero, so it would form until it had pushed the Fermi level back."], "on_the_method": {"known_error": "This sort of defect wasn't checked systematically, but donors' levels deeper than 0.1 eV were 0.4 eV from measured ones on average, and anion vacancies' 0.6 eV; formation energies were 0.5 eV off for Schottky and Frenkel pairs, nearly all in halides, and a like calculation of neutral oxygen vacancies was 0.8 eV off."}}, "run_times": {"this_property": ["Our DFT code, r²SCAN single point, 2 runs (8 atoms): 8 s (50 k-points) and 30 s (200 k-points) on 4 vCPUs.", "Our DFT code, r²SCAN single point with band energies, 2 runs (8 atoms, 50 k-points): 9 s (bands at 5 k-points) and 18 s (bands at 106 k-points) on 4 vCPUs (AMD EPYC).", "Our DFT code, HSE06 single point with band energies (8 atoms, 50 k-points, bands at 3 k-points): 92 s on 16 vCPUs (AMD EPYC).", "Our DFT code, r²SCAN single point with band energies (8 atoms, 5×5×5 k-mesh, bands at 4 k-points): 18 s on 4 vCPUs (AMD EPYC).", "Our DFT code, r²SCAN DFPT Γ-point phonons, permittivity and Born charges with their ground state (8 atoms, 75 k-points, 7×7×7 k-mesh for the density and further k-points of its own for the field's response): 78 s on 16 vCPUs (AMD EPYC).", "pydefect, finite-size charge corrections, 5 runs: 3 to 4 s each on 4 vCPUs (AMD EPYC), summing to 19 s.", "Its runs, timed or not, include those on the perfect crystal, and any on an element, but not those behind its hull of competing phases."]}}